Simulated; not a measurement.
{"material": "Hf0.5Zr0.5O2 with C on 6.25% of the cation sites, stress-free", "series": ["Hf0.5Zr0.5O2 with 2 X on cation sites, in a cell of 32 formula units, stress-free: the element X changes", "Hf0.5Zr0.5O2 with n C on cation sites, in a cell of 32 formula units, stress-free: the number n changes", "Fluorite oxides with 2 C on cation sites, in a cell of 32 formula units, stress-free: the host changes"], "method": "Plane-wave PAW DFT in our DFT code, with static nuclei, in a neutral periodic cell of 32 formula units, Hf15Zr15C2O64. Structures were searched with the learned potential PET-MAD, which also proposed the steps, and relaxed on r²SCAN+rVV10's forces at the k-point (¼, ¼, ¼). Values in r²SCAN, PBEsol and LDA are each relaxed again in that functional, on its own lattice, and HSE06's are single points on the r²SCAN+rVV10 structures. Energies, gaps and charges are taken on four k-points that include Γ, after a search for lower electronic states, which also tries spin in the main method, and in the others if the gap is narrow. A gap is between the last filled and the first empty level there, a defect's included. The smooth cutoff is centred at 570 eV, or 510 eV in HSE06. The cell's edges are free and its angles held, but for the monoclinic phase's own. The polar phase's long axis is a, its polar and spacer layers alternate along b, and its polar axis is c. Space groups are those of the pure oxides. Each phase was tested for a plateau by relaxing its atoms further, towards 0.001 eV/Å, and then its cell if they moved, and any fall of over 0.5 meV per formula unit was kept. The cations are in one fixed quasi-random arrangement. Coordinations are Hoppe's effective ones, with their weighted bond lengths. The search for the tetragonal phase leans against forms in which Hf and Zr lose their eighth bond, and of two searches for a sevenfold phase, one that keeps it whole is preferred to one that half collapses. Two cells' levels are lined up by the mean electrostatic potential at their O atoms. There is no vibrational, surface or interface energy.", "known_errors": ["The checks against measurements give mean differences, for r²SCAN+rVV10 unless another method is named. Our marks were set beforehand. A value's is in brackets, and changes between compositions or stresses have to be within 50% of their size, with 80% going the right way.", "The polar phase's lattice constants, against measured ones of HfO2 with Ce, Y or Zr and of ZrO2: 0.6% off on 16 values (mark 1%). This met our marks.", "The HSE06 gap, against a film of Hf0.5Zr0.5O2: 6% too high on 1 value (mark 10%). This met our marks.", "The tetragonal phase's energy over the monoclinic's at 0 K, against the heats of that change in hot HfO2 and ZrO2: 28% too high on 2 values (mark 30%); the change is 98% off. This missed our marks.", "Whether the dopants with which one lab found a high remanent polarisation (Y, La, Sr, Ba, Nd, Sm and Er) favour polar over monoclinic HfO2, at 6.25%, more than those with a low one (Al, Ga, In, Mg, Co and Ni): 42 of 42 pairs go the right way. This met our marks. The order within either group wasn't tested.", "Which way HfO2's phases move with more Y, Sr, Ba, Mg or Ce, against experiment: 5 of 6 go the right way. This met our marks. The wrong one is Mg's.", "Other dopants weren't checked, nor the effects of vacancies or strain.", "VASP's r²SCAN+rVV10 differs by 6% on 23 energies (of 36 meV per formula unit on average).", "In undoped crystals, on 33 energies (of 47 meV per formula unit on average), the differences from the RPA are 6% for r²SCAN+rVV10, 33% for r²SCAN, 13% for PBEsol, 35% for LDA and 50% for HSE06.", "A doped cell's stress-free phases are searched twice, the second time harder. So a lower form may remain.", "Another quasi-random arrangement of the dopants changed 84 energies between phases by 24% on average, and 28 meV per formula unit at most."], "doubts": ["Some of these results are doubtful; see the notes after them."], "energy_over_the_polar_phase_meV_per_formula_unit": {"monoclinic (P2₁/c)": {"r²SCAN+rVV10": -41.8, "r²SCAN": -58.8, "PBEsol": -58.3, "LDA": -45.9, "HSE06": -72.7, "methods_agree_on_the_sign": "yes"}, "antipolar orthorhombic (Pbca)": {"r²SCAN+rVV10": -8.9, "r²SCAN": -6.0, "PBEsol": -6.9, "LDA": -8.5, "HSE06": -3.7, "methods_agree_on_the_sign": "yes"}, "tetragonal (P4₂/nmc)": {"r²SCAN+rVV10": 14.2, "r²SCAN": 15.0, "PBEsol": 15.0, "LDA": 10.0, "HSE06": 14.6, "methods_agree_on_the_sign": "yes"}, "non-polar orthorhombic (Pbcn)": {"r²SCAN+rVV10": 140.8, "r²SCAN": 101.7, "PBEsol": 136.7, "HSE06": 82.2, "methods_agree_on_the_sign": "yes among these, but there is no value in LDA"}}, "lowest_of_these": {"r²SCAN+rVV10": "monoclinic", "r²SCAN": "monoclinic", "PBEsol": "monoclinic", "LDA": "monoclinic", "HSE06": "monoclinic"}, "r²SCAN+rVV10_over_the_polar_phase_in_two_other_quasi_random_arrangements_searched_once_meV_per_formula_unit": [{"monoclinic": -36.1, "antipolar": -6.9, "tetragonal": 0.7}, {"monoclinic": -56.1, "antipolar": -22.5, "tetragonal": -6.9}], "changes": {"from": "Hf0.5Zr0.5O2, stress-free", "the monoclinic (P2₁/c) phase's energy over the polar phase's, in meV per formula unit": {"r²SCAN+rVV10": -2.9, "r²SCAN": -3.1, "PBEsol": -1.9, "LDA": -1.7, "HSE06": -7.1, "methods_agree_on_the_sign": "too close to tell"}, "the antipolar orthorhombic (Pbca) phase's energy over the polar phase's, in meV per formula unit": {"r²SCAN+rVV10": 7.9, "r²SCAN": 7.0, "PBEsol": 7.1, "LDA": 7.4, "HSE06": 6.8, "methods_agree_on_the_sign": "yes"}, "the tetragonal (P4₂/nmc) phase's energy over the polar phase's, in meV per formula unit": {"r²SCAN+rVV10": -39.7, "r²SCAN": -41.4, "PBEsol": -35.5, "LDA": -29.2, "HSE06": -39.6, "methods_agree_on_the_sign": "yes"}, "the non-polar orthorhombic (Pbcn) phase's energy over the polar phase's, in meV per formula unit": {"r²SCAN+rVV10": 52.5, "r²SCAN": 55.2, "PBEsol": 51.2, "HSE06": 62.7, "methods_agree_on_the_sign": "yes among these, but there is no value in LDA"}, "the polar phase's gap, in eV": {"r²SCAN+rVV10": -0.38, "r²SCAN": -0.34, "PBEsol": -0.36, "LDA": -0.43, "HSE06": -0.37, "methods_agree_on_the_sign": "yes"}, "the polar phase's last filled and first empty levels, in eV": {"HSE06": [0.19, -0.18]}}, "phases": {"polar orthorhombic (Pca2₁)": {"search": "PET-MAD relaxed 51 starts, of which 51 kept this phase, and r²SCAN+rVV10 refined 2.", "r²SCAN+rVV10": {"a_b_c_A": [5.246, 5.049, 5.063], "volume_per_cation_site_A3": 33.52, "by_element": {"C": {"coordination": 3.0, "bond_A": 1.289, "bader_charge_e": 2.36}, "Hf": {"coordination": 6.6, "bond_A": 2.129, "bader_charge_e": 2.73}, "Zr": {"coordination": 6.6, "bond_A": 2.138, "bader_charge_e": 2.69}, "O": {"coordination": 3.1, "bond_A": 2.049, "bader_charge_e": -1.34}}, "mean_anion_shifts_from_fluorite_A": {"tetragonal_along_a": 0.346, "polar_along_c": 0.263, "antipolar_along_c": 0.276}, "rms_shift_from_the_pure_phase_A": 0.24}, "r²SCAN": {"a_b_c_A": [5.263, 5.062, 5.077]}, "PBEsol": {"a_b_c_A": [5.238, 5.045, 5.057]}, "LDA": {"a_b_c_A": [5.191, 5.006, 5.015]}, "gap_eV": {"r²SCAN+rVV10": 4.2, "r²SCAN": 4.24, "PBEsol": 3.67, "LDA": 3.62, "HSE06": 5.35}}, "monoclinic (P2₁/c)": {"search": "PET-MAD relaxed 51 starts, of which 50 kept this phase, and r²SCAN+rVV10 refined 2.", "r²SCAN+rVV10": {"a_b_c_A": [5.311, 5.146, 5.157], "angles_deg": [90.0, 90.0, 99.4], "volume_per_cation_site_A3": 34.76, "by_element": {"C": {"coordination": 3.0, "bond_A": 1.284, "bader_charge_e": 2.39}, "Hf": {"coordination": 6.7, "bond_A": 2.127, "bader_charge_e": 2.72}, "Zr": {"coordination": 6.6, "bond_A": 2.135, "bader_charge_e": 2.68}, "O": {"coordination": 3.1, "bond_A": 2.048, "bader_charge_e": -1.34}}}, "r²SCAN": {"a_b_c_A": [5.326, 5.162, 5.167], "angles_deg": [90.0, 90.0, 99.5]}, "PBEsol": {"a_b_c_A": [5.304, 5.144, 5.155], "angles_deg": [90.0, 90.0, 99.7]}, "LDA": {"a_b_c_A": [5.259, 5.101, 5.114], "angles_deg": [90.0, 90.0, 99.7]}, "gap_eV": {"r²SCAN+rVV10": 4.37, "r²SCAN": 4.38, "PBEsol": 3.84, "LDA": 3.81, "HSE06": 5.49}, "last_filled_and_first_empty_levels'_shifts_from_the_polar_phase_eV": {"HSE06": [-0.06, 0.09]}}, "antipolar orthorhombic (Pbca)": {"search": "PET-MAD relaxed 51 starts, of which 51 kept this phase, and r²SCAN+rVV10 refined 2.", "r²SCAN+rVV10": {"a_b_c_A": [5.228, 5.026, 5.074], "volume_per_cation_site_A3": 33.33, "by_element": {"C": {"coordination": 3.0, "bond_A": 1.289, "bader_charge_e": 2.36}, "Hf": {"coordination": 6.7, "bond_A": 2.131, "bader_charge_e": 2.73}, "Zr": {"coordination": 6.7, "bond_A": 2.141, "bader_charge_e": 2.68}, "O": {"coordination": 3.1, "bond_A": 2.051, "bader_charge_e": -1.34}}}, "r²SCAN": {"a_b_c_A": [5.239, 5.041, 5.088]}, "PBEsol": {"a_b_c_A": [5.222, 5.023, 5.068]}, "LDA": {"a_b_c_A": [5.18, 4.982, 5.025]}, "gap_eV": {"r²SCAN+rVV10": 4.11, "r²SCAN": 4.13, "PBEsol": 3.58, "LDA": 3.55, "HSE06": 5.25}, "last_filled_and_first_empty_levels'_shifts_from_the_polar_phase_eV": {"HSE06": [-0.09, -0.18]}}, "tetragonal (P4₂/nmc)": {"search": "PET-MAD relaxed 83 starts, of which 76 kept this phase, and r²SCAN+rVV10 refined 8.", "r²SCAN+rVV10": {"a_b_c_A": [5.186, 5.079, 5.084], "volume_per_cation_site_A3": 33.47, "by_element": {"C": {"coordination": 3.0, "bond_A": 1.291, "bader_charge_e": 2.35}, "Hf": {"coordination": 6.4, "bond_A": 2.121, "bader_charge_e": 2.73}, "Zr": {"coordination": 6.5, "bond_A": 2.141, "bader_charge_e": 2.69}, "O": {"coordination": 3.1, "bond_A": 2.053, "bader_charge_e": -1.34}}, "rms_shift_from_the_pure_phase_A": 0.4, "share_of_Hf_and_Zr_with_eight_bonds_of_those_that_vacancies_allow": 0.33}, "r²SCAN": {"a_b_c_A": [5.206, 5.092, 5.098]}, "PBEsol": {"a_b_c_A": [5.173, 5.077, 5.083]}, "LDA": {"a_b_c_A": [5.12, 5.036, 5.039]}, "gap_eV": {"r²SCAN+rVV10": 4.43, "r²SCAN": 4.45, "PBEsol": 3.92, "LDA": 3.92, "HSE06": 5.63}, "last_filled_and_first_empty_levels'_shifts_from_the_polar_phase_eV": {"HSE06": [-0.2, 0.09]}}, "non-polar orthorhombic (Pbcn)": {"search": "PET-MAD relaxed 67 starts, of which 19 kept this phase, and r²SCAN+rVV10 refined 3.", "r²SCAN+rVV10": {"a_b_c_A": [5.713, 4.91, 5.211], "volume_per_cation_site_A3": 36.54, "by_element": {"C": {"coordination": 3.0, "bond_A": 1.298, "bader_charge_e": 2.36}, "Hf": {"coordination": 5.6, "bond_A": 2.066, "bader_charge_e": 2.72}, "Zr": {"coordination": 5.5, "bond_A": 2.083, "bader_charge_e": 2.69}, "O": {"coordination": 2.6, "bond_A": 1.999, "bader_charge_e": -1.34}}}, "r²SCAN": {"a_b_c_A": [5.774, 4.896, 5.246]}, "PBEsol": {"a_b_c_A": [5.738, 4.893, 5.222]}, "gap_eV": {"r²SCAN+rVV10": 4.59, "r²SCAN": 4.56, "PBEsol": 4.05, "HSE06": 5.7}, "last_filled_and_first_empty_levels'_shifts_from_the_polar_phase_eV": {"HSE06": [-0.06, 0.29]}}}, "r²SCAN+rVV10_structure_of_the_polar_phase": {"cell_A": [[10.492, 0.0, 0.0], [0.0, 10.098, 0.0], [0.0, 0.0, 10.125]], "fractional_positions": {"C": "0.0549 0.9024 0.0150; 0.1938 0.4010 0.2620", "Hf": "0.0167 0.0152 0.4983; 0.9843 0.2471 0.7541; 0.0115 0.5163 0.4957; 0.9856 0.7385 0.2551; 0.2702 0.2438 0.5044; 0.2644 0.7426 0.4877; 0.4891 0.2521 0.2570; 0.4862 0.2526 0.7522; 0.5176 0.5164 0.9964; 0.5139 0.5207 0.4967; 0.4825 0.7460 0.2537; 0.7355 0.0212 0.7505; 0.7679 0.2464 0.9985; 0.7693 0.2517 0.5005; 0.7619 0.7520 0.0084", "Zr": "0.9744 0.2311 0.2425; 0.0189 0.5287 0.9965; 0.9890 0.7485 0.7395; 0.2355 0.0243 0.2447; 0.2340 0.0194 0.7486; 0.2555 0.2473 0.9915; 0.2355 0.5163 0.7466; 0.2753 0.7326 0.0115; 0.5125 0.0185 0.0012; 0.5174 0.0153 0.5007; 0.4804 0.7516 0.7475; 0.7337 0.0158 0.2429; 0.7345 0.5137 0.2493; 0.7341 0.5180 0.7514; 0.7643 0.7529 0.4993", "O": "0.1363 0.1644 0.1319; 0.1148 0.1492 0.3754; 0.1376 0.1441 0.6188; 0.1292 0.1673 0.8620; 0.0874 0.4197 0.1992; 0.1881 0.4057 0.3906; 0.0756 0.4086 0.6606; 0.1833 0.4265 0.9322; 0.1187 0.6702 0.1161; 0.1096 0.6505 0.3819; 0.1339 0.6493 0.6215; 0.1197 0.6560 0.8677; 0.0564 0.9166 0.1422; 0.1746 0.9101 0.4093; 0.0681 0.9179 0.6782; 0.1623 0.9187 0.9527; 0.3830 0.1308 0.1268; 0.3645 0.1162 0.3749; 0.3843 0.1158 0.6260; 0.3656 0.1107 0.8762; 0.2936 0.3651 0.2015; 0.4349 0.3455 0.4371; 0.3178 0.3469 0.6775; 0.4302 0.3483 0.9315; 0.3985 0.6243 0.1176; 0.3765 0.6183 0.3784; 0.3807 0.6131 0.6238; 0.3710 0.6090 0.8722; 0.3176 0.8547 0.1763; 0.4290 0.8550 0.4270; 0.3126 0.8496 0.6728; 0.4215 0.8548 0.9220; 0.6288 0.1580 0.1249; 0.6175 0.1539 0.3741; 0.6358 0.1574 0.6266; 0.6116 0.1511 0.8762; 0.5608 0.4184 0.1800; 0.6806 0.4165 0.4279; 0.5657 0.4212 0.6839; 0.6846 0.4195 0.9295; 0.6382 0.6499 0.1252; 0.6201 0.6555 0.3746; 0.6327 0.6526 0.6246; 0.6161 0.6578 0.8773; 0.5657 0.9170 0.1773; 0.6834 0.9209 0.4327; 0.5670 0.9202 0.6807; 0.6888 0.9202 0.9331; 0.8691 0.1128 0.1243; 0.8676 0.1101 0.3744; 0.8865 0.1152 0.6212; 0.8549 0.1320 0.8624; 0.8256 0.3535 0.1726; 0.9323 0.3483 0.4219; 0.8202 0.3553 0.6728; 0.9353 0.3585 0.9254; 0.8841 0.6092 0.1279; 0.8657 0.6130 0.3747; 0.8858 0.6134 0.6223; 0.8693 0.6323 0.8771; 0.8153 0.8409 0.1873; 0.9320 0.8485 0.4305; 0.8192 0.8499 0.6862; 0.9578 0.8610 0.9518"}}, "notes_on_the_results": {"doubts": ["The cell that is listed as tetragonal is so only on average. It has distorted with the cell's own period, and only 33% of the Hf and Zr that could have eight bonds keep them. An undistorted tetragonal phase would lie higher.", "In LDA, the Pbcn phase relaxed to a structure nearer to the tetragonal phase. It ended 0.36 Å rms from the pure tetragonal phase, with 6 atoms over 0.7 Å from its sites, and 22% of the way to the antipolar phase."]}, "run_times": ["one phase's search with PET-MAD, and its r²SCAN+rVV10 relaxations in our DFT code, 20 runs (96 atoms): 157 to 966 s each on 8 vCPUs (AMD EPYC, Intel Xeon).", "tighter r²SCAN+rVV10 relaxations of the phases in our DFT code, 13 runs (96 atoms): 63 to 219 s each on 8 vCPUs (AMD EPYC, Intel Xeon).", "r²SCAN+rVV10 single points in our DFT code, with a search for lower electronic states and Bader charges (96 atoms): 1,421 s on 16 vCPUs (Intel Xeon).", "the phases, bands and saddle relaxed again in r²SCAN, in our DFT code, with steps from PET-MAD (96 atoms): 3,071 s on 8 vCPUs (Intel Xeon).", "tighter r²SCAN relaxations of the phases in our DFT code (96 atoms): 1,006 s on 8 vCPUs (Intel Xeon).", "r²SCAN single points in our DFT code, with a search for lower electronic states (96 atoms): 1,358 s on 8 vCPUs (Intel Xeon).", "the phases, bands and saddle relaxed again in PBEsol, in our DFT code, with steps from PET-MAD (96 atoms): 6,537 s on 8 vCPUs (Intel Xeon).", "tighter PBEsol relaxations of the phases in our DFT code (96 atoms): 200 s on 8 vCPUs (AMD EPYC).", "PBEsol single points in our DFT code, with a search for lower electronic states (96 atoms): 354 s on 8 vCPUs (Intel Xeon).", "the phases, bands and saddle relaxed again in LDA, in our DFT code, with steps from PET-MAD (96 atoms): 1,733 s on 8 vCPUs (AMD EPYC).", "tighter LDA relaxations of the phases in our DFT code (96 atoms): 272 s on 8 vCPUs (AMD EPYC).", "LDA single points in our DFT code, with a search for lower electronic states (96 atoms): 402 s on 8 vCPUs (AMD EPYC).", "HSE06 single points in our DFT code, with a search for lower electronic states (96 atoms): 67 s on one H100.", "r²SCAN+rVV10 single points in our DFT code, with a search for lower electronic states, 2 runs (96 atoms): 161 to 284 s each on 16 vCPUs (Intel Xeon, Intel Xeon 6975P-C)."]}